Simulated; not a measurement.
{"formula": "V6Ru5Pt", "space_group": "Immm", "property": "relaxed structure and formation energy", "method": {"name": "r²SCAN", "program": "dft", "known_error": "On magnetic metals in our tests, it missed measured formation enthalpies by 0.08 eV per atom and volumes by 2% on average. Its competing phases and elements may have used any of our builds. Put on one zero, their energies agreed within 0.13 meV per atom in nine of ten, but about one magnetic run in fifty ended in another state."}, "notes": ["A learned potential took the relaxation's first steps, and DFT finished it. No distortion of lower symmetry was looked for, except any that an order of spins or orbitals brings, so the crystal may be unstable against one.", "The hull is built from a list of measured and predicted phases of these elements, in the same method. Most of those were relaxed by a learned potential and then loosely by DFT, which in a few left the potential's cell as it was.", "In our tests the cohesive energies of 22 transition metals missed by 0.4 eV per atom on average, and a compound carries its elements' errors in proportion.", "The states at the Fermi level are averaged over about 0.1 eV.", "A label such as V1 counts that element's sites, in the structure's order.", "The formation energy is relative to bcc V, hcp Ru and fcc Pt.", "Our list of phases has no other structure of this formula, so none was compared.", "r²SCAN can give a metal moments that are too large, or that the real one lacks, and can choose the wrong order."], "values": {"formation_energy_eV_per_atom": -0.303, "energy_above_hull_meV_per_atom": 84, "cohesive_energy_eV_per_atom": 5.74, "band_gap_eV": 0.0, "states_at_fermi_level_per_eV_per_atom": 0.98, "unenhanced_sommerfeld_coefficient_mJ_per_K2_per_mol_of_atoms": 2.3, "density_g_per_cm3": 10.17, "volume_Å3_per_atom": 13.69, "magnetic_order": "ferromagnetic", "kind_of_order_is_decided_in_this_method": true, "net_moment_μB_per_formula_unit": 6.66, "formation_energy_with_spin_orbit_eV_per_atom": -0.302, "band_gap_with_spin_orbit_eV": 0.0, "states_at_fermi_level_with_spin_orbit_per_eV_per_atom": 0.98, "dimensions_of_bonding": 3, "is_polar": false, "nearest_neighbours_Å": {"V–Ru": 2.57, "V–Pt": 2.65}, "neighbours": {"V1": "6 Ru (2 at 2.57, 2 at 2.61 and 2 at 2.63 Å), 2 Pt at 2.65 Å and 6 V (1 at 2.92, 4 at 3.01 and 1 at 3.20 Å)", "V2": "7 Ru at 2.58 to 2.63 Å, 1 Pt at 2.65 Å and 6 V at 2.96 to 3.13 Å", "Ru1": "8 V (4 at 2.57 and 4 at 2.61 Å), 4 Ru at 3.03 Å and 2 Pt at 3.06 Å", "Ru2": "8 V (2 at 2.58, 4 at 2.59 and 2 at 2.61 Å) and 6 Ru (2 at 2.98, 2 at 3.03 and 2 at 3.06 Å)", "Ru3": "8 V (2 at 2.60 and 6 at 2.63 Å), 2 Pt at 2.97 Å and 4 Ru (2 at 2.98 and 2 at 3.06 Å)", "Pt": "8 V at 2.65 Å and 6 Ru (4 at 2.97 and 2 at 3.06 Å)"}, "lowest_mixture_of_other_formulas": [{"formula": "V5Ru3", "space_group": "Cmmm", "share_of_atoms": 0.417, "formation_energy_eV_per_atom": -0.367, "structure_is_from": "Alexandria"}, {"formula": "V3Ru5", "space_group": "Pbam", "share_of_atoms": 0.417, "formation_energy_eV_per_atom": -0.29, "structure_is_by_analogy": true}, {"formula": "VPt", "space_group": "Pmma", "share_of_atoms": 0.167, "formation_energy_eV_per_atom": -0.678, "structure_is_from": "the Materials Project"}], "energy_above_that_mixture_meV_per_atom": 84}, "structure": {"cell": {"a": 4.232, "b": 6.117, "c": 12.691}, "sites": [["V", "4g", 0, 0.2388, 0], ["V", "8l", 0, 0.2556, 0.3318], ["Ru", "2b", 0, 0.5, 0.5], ["Ru", "4i", 0, 0, 0.1705], ["Ru", "4j", 0.5, 0, 0.3358], ["Pt", "2c", 0.5, 0.5, 0]], "relaxed_in": "r²SCAN", "before_relaxation": {"source": "a calculated one from the Alexandria database", "space_group": "Immm", "cell": {"a": 4.068, "b": 6.689, "c": 12.212}, "sites": [["V", "4g", 0, 0.2336, 0], ["V", "8l", 0, 0.2584, 0.3313], ["Ru", "2b", 0, 0.5, 0.5], ["Ru", "4i", 0, 0, 0.175], ["Ru", "4j", 0.5, 0, 0.3438], ["Pt", "2c", 0.5, 0.5, 0]]}}, "notes_on_the_results": {"notes": ["The values with spin–orbit coupling rest on a further run, with no atom moved and the spins started along c. All the others leave it out. The coupling's change in the states at the Fermi level is only rough, above all near a band's edge, since its tetrahedra aren't corrected for the bands' curvature."]}, "run_times": {"relaxation_and_ground_state": ["The learned potential PET-OMat, first guess at the structure, which DFT may not use (12 atoms): 13 s on 4 vCPUs (AMD EPYC).", "r²SCAN single point, 10 runs (12 atoms): from 17 s (192 k-points, light settings) to 1.7 min (192 k-points, spin-polarised, light settings) on 4 vCPUs (Intel Xeon), summing to 8.8 min.", "r²SCAN single point, 23 runs (spin-polarised): from 13 s (12 atoms, 540 k-points) to 80 s (24 atoms, 120 k-points, light settings) on 16 vCPUs, summing to 14 min.", "r²SCAN relaxation, 6 runs (spin-polarised): from 18 s (12 atoms, 243 k-points, 2 steps) to 2.0 min (24 atoms, 150 k-points, 6 steps) on 16 vCPUs, summing to 4.6 min.", "r²SCAN single point, 3 runs (12 atoms, spin-polarised, light settings): from 72 s (240 k-points) to 6.0 min (192 k-points) on 4 vCPUs (Intel Xeon), summing to 10 min.", "r²SCAN single point, 2 runs (12 atoms, 192 k-points, spin-polarised, light settings): 65 s to 2.0 min each on 16 vCPUs (Intel Xeon).", "r²SCAN relaxation, 11 runs (spin-polarised): from 99 s (12 atoms, 243 k-points, 2 steps) to 12 min (24 atoms, 150 k-points, 14 steps) on 4 vCPUs (Intel Xeon), summing to 66 min.", "r²SCAN relaxation, 2 runs (24 atoms, 270 k-points, spin-polarised, 6 steps): 97 s to 2.4 min each on 16 vCPUs (Intel Xeon).", "r²SCAN single point, 7 runs (spin-polarised): from 47 s (12 atoms, 192 k-points, light settings) to 3.5 min (24 atoms, 270 k-points) on 4 vCPUs (Intel Xeon), summing to 16 min.", "r²SCAN single point, with its SCF unconverged (12 atoms, 192 k-points, spin-polarised, light settings): 8.5 min on 4 vCPUs (Intel Xeon).", "r²SCAN single point with band energies (12 atoms, 540 k-points, bands at 210 k-points, spin-polarised): 86 s on 4 vCPUs (Intel Xeon).", "r²SCAN single point with density of states (12 atoms, 135 k-points, 1,080-point k-mesh for the density of states, spin-polarised): 72 s on 4 vCPUs (Intel Xeon).", "r²SCAN+SOC single point with density of states (12 atoms, 135 k-points, 1,080-point k-mesh for the density of states): 26 min on 4 vCPUs (Intel Xeon).", "Together these used 16 vCPU-hours."]}}